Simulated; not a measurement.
{"subject": "Diffusion of one Ag adatom on Ti(0001)", "series": ["Adatoms on Ti(0001), in which the adatom changes", "Ag adatoms on metals' close-packed faces, in which the substrate's metal changes"], "substrate": "The cell has Ti₆₄ and one adatom, in 11.60 × 11.60 Å at 60°, and is 22.2 Å high. It was cut from the hcp crystal (a = 2.901 Å in PBEsol, and r²SCAN+rVV10's c/a of 1.580), with close-packed rows along x, and its lowest 32 atoms are held. In PBEsol the slab's moments of over 0.3 μB are all parallel. The clean slab was relaxed in each semilocal method, also from one random shake, which found nothing lower by over 0.02 eV. No other reconstruction was tried, whatever the real face does.", "method": {"PBEsol": "Plane-wave PAW in the DFT code, with a cutoff of 420 eV (the middle of a smooth one), 3 × 3 k-points centred on Γ, Gaussian smearing of 0.15 eV extrapolated to zero, and a dipole correction. Spin is collinear, with a free moment. Each site and saddle is converged to 0.03 eV/Å on DFT's own forces, and each saddle's DFT curvature along its path is negative or nearly zero, unless a doubt says otherwise. Forces had an SCF tolerance of 1e-6 eV an atom, which is looser than the default. Each energy had the default, and the program's search for lower electronic states. In a magnetic slab that search keeps the order of the slab's moments.", "r²SCAN+rVV10": "Converged in the same way at its own lattice constant (+0.9%), with a cutoff of 450 eV. PBEsol's points didn't give its barriers, so it had a search of its own, from those paths.", "RPBE": "Converged in the same way at its own lattice constant (+2.3%), with a cutoff of 420 eV. PBEsol's points didn't give its barriers, so it had a search of its own, from those paths.", "search": "The learned potential PET-MAD-S v1.6.0 and then PET-OMAD-S v1.0.0, corrected to this case's 11 PBEsol points, proposed the structures. From 6 unlike places it found 2 sites and traced 2 paths between sites, and 6 exchanges with one surface atom, of which DFT followed the lowest if it came within about 0.6 eV of the hops. Every energy here is DFT's, but which sites a saddle joins, and the stability of each point in other directions, rest on that corrected potential. An exchange that DFT didn't follow can still end far below the adatom's lowest site.", "left_out": "The energies have no zero-point or thermal part, and no spin–orbit coupling. The cell is neutral, and the surface has no defects but those named."}, "known_errors": ["Against 87 measured barriers on flat faces, mostly of metals, r²SCAN+rVV10's median error is 26% (0.08 eV), more often too high than too low, which misses our mark of 20%. Between cases that share an adatom or a substrate and differ by over 0.1 eV, it has the right order in 169 of 186 pairs, with a mean error of 47% of the mean difference. The measurements have errors too, and those of different laboratories sometimes differ severalfold. On the 67 that all three have, the median errors are 25% in r²SCAN+rVV10, 26% in PBEsol and 19% in RPBE.", "Against 26 measured adsorption energies of metal atoms, nearly all on metals, r²SCAN+rVV10's median error is 26% (0.53 eV; always guessing the measured median gives 15%), and it binds too strongly in 21. That misses our mark of 10%.", "A harder search from other starts, begun on another potential, was made for 24 random cases of this sort. It changed none of 31 barriers by over 0.03 eV, and 2 more had a value in only one of the searches. Rearranged structures are only met by chance, and it met one over 0.1 eV below the usual search's lowest in 1 of those cases. In one its lowest site was 1.6 eV (20%) higher.", "In 15 random cases on flat metals, two more layers with a finer k-mesh and more vacuum changed barriers by a mean of 0.01 eV (2% of their mean size) and at most 0.03 eV, and adsorption energies by a mean of 0.04 eV (1% or less of their mean size) and at most 0.14 eV. In 1 case the larger cell gave no barrier. In one more the two cells' lowest sites were unlike structures, 2.8 eV apart.", "In 11 random cases on flat metals, a wider cell changed barriers by a mean of 0.01 eV (3% of their mean size) and at most 0.07 eV, and adsorption energies by a mean of 0.04 eV (1% of their mean size) and at most 0.11 eV. In one more the two cells' lowest sites were unlike structures, 1.1 eV apart."], "meanings": "An adsorption energy is from the clean slab and the free atom, and is negative where the atom binds. A barrier for hopping is the highest saddle on the lowest route that was found from the adatom's lowest site to a copy of it, less that site's energy. A structure counts as rearranged, and not as a site, if an atom of the slab has left its place, or if the adatom lies over 2 Å below where it would touch the slab from above (by covalent radii).", "doubts": ["Some of these results are doubtful; see the notes after them."], "energies_eV": {"barrier for hopping, in the easiest direction": {"PBEsol": 0.044, "r²SCAN+rVV10": 0.04, "RPBE": 0.033}, "adsorption energy": {"PBEsol": -3.282, "r²SCAN+rVV10": -3.019, "RPBE": -2.405}}, "agreement_between_methods": ["The barrier for hopping spans 0.011 eV among these 3 methods, or 28% of their mean size.", "The adsorption energy spans 0.877 eV among these 3 methods, or 30% of their mean size.", "They agree on the sign of each energy that more than one of them gives."], "rates_per_second": {"about": "At 25, 100, 250 and 400 °C, for crossing one copy of that saddle from the site that its barrier counts from, by transition-state theory with no tunnelling or recrossing. Every method takes PBEsol's prefactors, which treat the adatom alone, on a held slab, as a quantum harmonic oscillator. The prefactors haven't been checked against measurements, and an error of 0.1 eV in a barrier changes a rate 49-fold at 25 °C and 5.6-fold at 400 °C.", "hopping, in the easiest direction": {"prefactor": "1.6e12, 1.6e12, 1.6e12, 1.6e12 (from vibrations of 1.6, 1.7 and 3.7 THz at the site, and 1.6 and 3.7 THz across the saddle)", "note": "The barrier is under 3 kT from 25 °C in PBEsol, r²SCAN+rVV10 and RPBE. The motion is then no longer by separate hops, and the rate is only a scale.", "PBEsol": "3.0e11, 4.2e11, 6.2e11, 7.7e11", "r²SCAN+rVV10": "3.5e11, 4.7e11, 6.8e11, 8.3e11", "RPBE": "4.6e11, 5.9e11, 7.9e11, 9.3e11", "fastest_over_slowest": "1.5, 1.4, 1.3, 1.2"}}, "routes_in_PBEsol": {"barrier for hopping, in the easiest direction": "Routes of this height span the whole plane. On the corrected potential one of them has 1 move, of 2.9 Å, and advances by (1.4, 2.5) Å."}, "sites_and_saddles_in_PBEsol": {"lowest site": {"place": "an fcc hollow (above no atom of the second layer)", "nearest_neighbours_A": "1 Ti at 2.69, 2 Ti at 2.70", "height_over_the_clean_slab's_outermost_atom_A": 2.01, "most_displaced_atom_of_the_slab": "Ti, by 0.09 Å", "adatom's_Hirshfeld_moment_muB_along_the_top_layer's": 0.02, "change_in_the_work_function_eV": -0.13, "atoms_around_the_adatom_A": "Ag 0.00 0.00 0.00; Ti 1.48 0.86 -2.07; Ti -0.02 -1.74 -2.06; Ti -1.52 0.86 -2.06; Ti 2.85 -1.66 -1.93; Ti -0.02 3.30 -1.93; Ti -2.89 -1.67 -1.94"}, "saddle of the hop": {"energy_over_the_lowest_site_eV": 0.044, "place": "an hcp hollow (above an atom of the second layer)", "nearest_neighbours_A": "2 Ti at 2.69, 1 Ti at 2.73", "height_over_the_clean_slab's_outermost_atom_A": 2.05, "most_displaced_atom_of_the_slab": "Ti, by 0.08 Å", "adatom's_Hirshfeld_moment_muB_along_the_top_layer's": 0.02, "change_in_the_work_function_eV": -0.12, "adatom's_rough_share_of_the_motion_along_the_path": 0.68, "atoms_around_the_adatom_A": "Ag 0.00 0.00 0.00; Ti -0.08 1.67 -2.11; Ti 1.41 -0.91 -2.11; Ti -1.53 -0.89 -2.07; Ti 2.81 1.62 -1.97; Ti -2.96 1.62 -1.99; Ti -0.07 -3.39 -1.99"}}, "in_the_other_searches": {"r²SCAN+rVV10": {"lowest site": {"place": "an fcc hollow (above no atom of the second layer)", "nearest_neighbours_A": "1 Ti at 2.73, 1 Ti at 2.74, 1 Ti at 2.75", "size_of_the_adatom's_moment_muB": 0.2}, "saddle of the easiest hop": {"place": "0.2 Å from a bridge", "nearest_neighbours_A": "2 Ti at 2.67, 1 Ti at 3.02", "size_of_the_adatom's_moment_muB": 0.2}}, "RPBE": {"lowest site": {"place": "an fcc hollow (above no atom of the second layer)", "nearest_neighbours_A": "1 Ti at 2.79, 1 Ti at 2.81, 1 Ti at 2.83", "size_of_the_adatom's_moment_muB": 0.1}, "saddle of the easiest hop": {"place": "a bridge", "nearest_neighbours_A": "2 Ti at 2.74, 1 Ti at 3.13", "size_of_the_adatom's_moment_muB": 0.09}}}, "clean_surface": {"work_function_eV": {"PBEsol": 4.47, "r²SCAN+rVV10": 4.04, "RPBE": 4.0}, "top_layer's_d_band_centre_from_the_Fermi_level_eV": {"PBEsol": {"Ti": 1.05}}, "largest_Hirshfeld_moment_of_an_atom_muB": {"PBEsol": 0.77, "r²SCAN+rVV10": 1.68, "RPBE": 1.19}}, "free_atom": {"moment_muB": {"PBEsol": 1.0, "r²SCAN+rVV10": 1.0, "RPBE": 1.0}}, "notes_on_the_results": {"doubts": ["For the lowest site, saddle of the hop and clean slab, the program warned in PBEsol that it couldn't confirm the electronic state as the lowest."]}, "run_times": ["r²SCAN+rVV10 relaxation of a bulk metal in the DFT code (2 atoms): 12 s on 8 vCPUs (AMD EPYC).", "r²SCAN+rVV10 relaxation of a clean slab (64 atoms): 1,138 s on 16 vCPUs (AMD EPYC).", "PBEsol relaxation of a bulk metal in the DFT code (2 atoms): 9 s on 8 vCPUs (AMD EPYC).", "PBEsol relaxation of a clean slab, 2 runs (64 atoms): 132 to 874 s each on 16 vCPUs (AMD EPYC).", "search for sites and paths on the learned potential PET-MAD-S v1.6.0 (65 atoms): 375 s on 8 vCPUs (AMD EPYC).", "PBEsol single points that steer the search in the DFT code, 3 runs (65 atoms): 112 to 489 s each on 16 vCPUs (AMD EPYC, Intel Xeon).", "search for sites and paths on the learned potential PET-OMAD-S v1.0.0, corrected to the DFT points so far, 7 runs (65 atoms): 83 to 416 s each on 8 vCPUs (AMD EPYC, Intel Xeon).", "PBEsol points that settle a minimum, and its search for lower states, in the DFT code (65 atoms): 1,155 s on 16 vCPUs (Intel Xeon).", "PBEsol points that settle a saddle, and its search for lower states, in the DFT code (65 atoms): 1,655 s on 16 vCPUs (Intel Xeon 6975P-C).", "PBEsol single point of a clean slab, with the search for lower states, in the DFT code (64 atoms): 888 s on 16 vCPUs (AMD EPYC).", "PBEsol states of a free atom in the DFT code (1 atoms): 9 s on 8 vCPUs (AMD EPYC).", "PBEsol single points for the adatom's vibrations in the DFT code, 2 runs (65 atoms): 485 to 495 s each on 16 vCPUs (Intel Xeon, Intel Xeon 6975P-C).", "r²SCAN+rVV10 single point of a clean slab, with the search for lower states, in the DFT code (64 atoms): 332 s on 16 vCPUs (AMD EPYC).", "r²SCAN+rVV10 states of a free atom in the DFT code (1 atoms): 28 s on 8 vCPUs (AMD EPYC).", "r²SCAN+rVV10 points that settle a minimum, and its search for lower states, in the DFT code, 2 runs (65 atoms): 806 to 860 s each on 16 vCPUs (AMD EPYC 9755, Intel Xeon 6975P-C).", "r²SCAN+rVV10 points that settle a saddle, and its search for lower states, in the DFT code (65 atoms): 1,403 s on 16 vCPUs (Intel Xeon 6975P-C).", "r²SCAN+rVV10 single points that steer the search in the DFT code, 2 runs (65 atoms): 85 to 621 s each on 16 vCPUs (AMD EPYC, Intel Xeon).", "RPBE relaxation of a bulk metal in the DFT code (2 atoms): 9 s on 8 vCPUs (AMD EPYC).", "RPBE relaxation of a clean slab, 2 runs (64 atoms): 93 to 278 s each on 16 vCPUs (AMD EPYC).", "RPBE single point of a clean slab, with the search for lower states, in the DFT code (64 atoms): 273 s on 16 vCPUs (AMD EPYC).", "RPBE states of a free atom in the DFT code (1 atoms): 10 s on 8 vCPUs (AMD EPYC).", "RPBE points that settle a minimum, and its search for lower states, in the DFT code, 2 runs (65 atoms): 674 to 1,038 s each on 16 vCPUs (AMD EPYC 9755).", "RPBE points that settle a saddle, and its search for lower states, in the DFT code (65 atoms): 1,027 s on 16 vCPUs (Intel Xeon 6975P-C).", "RPBE single points that steer the search in the DFT code (65 atoms): 574 s on 16 vCPUs (AMD EPYC 9755)."]}